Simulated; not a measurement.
{"formula": "CdInPS", "space_group": "R3m", "property": "point defect", "of": {"defect": "Li on Cd's site"}, "method": {"name": "DD-RSH-CAM supercell at one k-point, with the atoms held where r²SCAN+rVV10 left them after a search in PBEsol, and corrected for its size", "program": "VASP 6.6.1, with our DFT code for the band gap and the permittivities, and pydefect 0.10.1 for the correction", "known_error": "Four deep acceptors' levels were 0.4 to 1.2 eV deeper than measured."}, "notes": ["Charges from +1 to −1 were calculated, in a supercell of 48 atoms whose images lie 11.0 Å apart. There, at one mean-value k-point, away from Γ, VASP relaxed ten defect structures with PBEsol, and then, with r²SCAN+rVV10, the best at each charge that the defect held. A relaxation stops, often at its first step in the second functional, once it is predicted to gain under 4 meV more in the first or 8 meV in the second, and that gain is counted. One that runs out of steps may have up to 50 meV left. The size correction (after Kumagai and Oba) uses a static permittivity of 10.6 to 10.8 by axis.", "Only the nearest neighbours are listed, so longer bonds may be left out.", "The remaining notes are on the crystal's structure and ground state.", "The gap in r²SCAN+rVV10 is typically 20 to 30% too narrow, by our tests."], "values": {"host_band_gap_eV": 1.78, "stable_charges": [0, -1], "further_charges_may_be_stable": true, "transition_levels": [{"charges": "0/-1", "above_valence_band_eV": 0.29, "below_conduction_band_eV": 1.5}]}, "structure": {"cell": {"a": 4.148, "c": 20.371}, "sites": [["Cd", "3a", 0, 0, 0], ["In", "3a", 0, 0, 0.4966], ["P", "3a", 0, 0, 0.1242], ["S", "3a", 0, 0, 0.6208]], "relaxed_in": "r²SCAN+rVV10", "starting_structure": "a calculated one, made by putting other elements into a structure from the Materials Project or the Crystallography Open Database and relaxing it with the learned potential PET-OMat"}, "ground_state": {"method": "r²SCAN+rVV10", "program": "our DFT code", "energy_above_hull_meV_per_atom": 12, "magnetic_order": "none"}, "notes_on_the_results": {"notes": ["VASP then ran DD-RSH-CAM on two of the defect's structures and on the perfect cell, with the atoms held. Those are the states that were stable in r²SCAN or might become so, and the hybrid hasn't tested any other charge. The valence-band top is the perfect cell's highest level, moved by r²SCAN's step from its k-point to the true top, and the gap of 1.8 eV is DD-RSH-CAM's by our DFT code. DD-RSH-CAM's share of exact exchange falls from 100% at short range to 14% at long range, which is the inverse of the crystal's electronic permittivity, and is half way between at 0.4 Å.", "As the Fermi level rises through the gap, the defect's charge goes from 0 to −1. (0/−1) lies 0.29 eV above the valence-band top and 1.50 eV below the conduction-band bottom. No positive state was found to be stable in the gap (but no starting structure put a second hole into the first one's distortion).", "Counting from the valence-band top, the study from r²SCAN+rVV10's energies, in HSE06's gap of 1.6 eV, has (0/−1) at 0.28 eV. That puts (0/−1) 1.30 eV below HSE06's conduction-band bottom. That study's energy at a charge of 0 isn't plain r²SCAN's, whose self-interaction tends to spread a carrier. The trapped hole's energy is taken from its orbital, as calculated in the same structure without that carrier.", "At a charge of −1, it has 3 S at 2.45 Å and 1 P at 2.51 Å, where Cd had 1 P at 2.53 Å and 3 S at 2.57 Å. At a charge of 0, with one unpaired electron and 67% of the atoms' spin on one P, it has 3 S at 2.41 Å, where Cd had 1 P at 2.53 Å and 3 S at 2.57 Å (of which 1 P is now 2.99 Å away), and lies 0.3 Å off the site."]}, "run_times": {"this_property": ["Our DFT code, r²SCAN DFPT permittivity and Born charges with their ground state (4 atoms, 256 k-points, 864-point k-mesh for the density and further k-points of its own for the field's response): 66 s on 4 vCPUs (AMD EPYC).", "Our DFT code, RPA@r²SCAN dielectric matrix at one q-point with its ground state (4 atoms, 4 k-points, 908 empty bands, 150 eV screening cutoff): 6 s on 16 vCPUs (AMD EPYC).", "Our DFT code, DD-RSH-CAM single point (4 atoms, 196 k-points): 31 s on 16 vCPUs (AMD EPYC).", "Our DFT code, r²SCAN single point, 2 runs (4 atoms): 5 s (108 k-points) and 9 s (392 k-points) on 4 vCPUs (AMD EPYC).", "Our DFT code, r²SCAN single point with band energies, 2 runs (4 atoms, 108 k-points): 5 s (bands at 3 k-points) and 8 s (bands at 68 k-points) on 4 vCPUs (AMD EPYC).", "Our DFT code, HSE06 single point (4 atoms, 196 k-points): 12 s on 16 vCPUs (AMD EPYC).", "Our DFT code, r²SCAN single point with band energies (4 atoms, 196 k-points, bands at 4 k-points): 5 s on 4 vCPUs (AMD EPYC 9R45).", "Our DFT code, r²SCAN DFPT Γ-point phonons, permittivity and Born charges with their ground state (4 atoms, 256 k-points, 864-point k-mesh for the density and further k-points of its own for the field's response): 62 s on 4 vCPUs (Intel Xeon 6975P-C).", "pydefect, finite-size charge corrections, 13 runs: 2 to 3 s each on 4 vCPUs (AMD EPYC), summing to 35 s.", "Its runs, timed or not, include those on the perfect crystal, and the semilocal search for the defect's structures."]}}